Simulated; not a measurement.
{"formula": "Sc2FePd9", "space_group": "P4/mmm", "property": "Bader charges", "method": {"name": "r²SCAN, with Bader's analysis of the density", "program": "our DFT code", "known_error": "In our tests on over 100 crystals, our DFT code's and VASP's mean charges of an element differed by 0.01 e in the median, and by about 0.3 e at most, in perchlorates, where our DFT code's match a calculation with all the electrons."}, "notes": ["Sites are numbered by element in the order of the structure's list, and are given only where an element's atoms differ by 0.05 e or more.", "A Bader charge is not an oxidation state: in a salt it's usually smaller, and in an alloy it also counts how the atoms share the space.", "Our own script averages the atoms' charges, and gives any maximum of the density on a bond between two like atoms of a non-metal or metalloid to those atoms.", "Electrons between the atoms, as in an electride, count as an atom's unless the density has a maximum there.", "The remaining notes are on the crystal's structure and ground state.", "r²SCAN puts the magnetic metals Cr, Fe and Co too low in energy beside many of their compounds, so one that has been made can seem unstable, most of all where that element is among its competing phases.", "r²SCAN can give a metal moments that are too large, or that the real one lacks, and can choose the wrong order."], "caution": "The crystal's structure or ground state is in some doubt; see the notes after the results.", "values": {"mean_charges_e": {"Sc": 1.66, "Fe": 0.84, "Pd": -0.46}, "charges_of_unlike_sites_e": {"Pd1": -0.27, "Pd2": -0.54, "Pd3": -0.56, "Pd4": -0.42}, "mean_basin_volumes_Å3": {"Sc": 9.8, "Fe": 11.0, "Pd": 16.9}}, "structure": {"cell": {"a": 3.938, "c": 11.81}, "sites": [["Sc", "2g", 0, 0, 0.3302], ["Fe", "1a", 0, 0, 0], ["Pd", "1c", 0.5, 0.5, 0], ["Pd", "2e", 0, 0.5, 0.5], ["Pd", "2h", 0.5, 0.5, 0.3302], ["Pd", "4i", 0, 0.5, 0.159]], "relaxed_in": "r²SCAN", "starting_structure": "a calculated one from the Alexandria database"}, "ground_state": {"method": "r²SCAN", "program": "our DFT code", "energy_above_hull_meV_per_atom": 10, "magnetic_order": "ferromagnetic", "kind_of_order_is_decided_in_this_method": false}, "notes_on_the_results": {"notes": ["The remaining notes are on the crystal's structure and ground state.", "The magnetic order is undecided, since the lowest states are too close to rank with confidence."]}, "run_times": {"this_property": ["Our DFT code, r²SCAN single point with Bader charges (12 atoms, 648 k-points, spin-polarised): 32 s on 16 vCPUs (AMD EPYC)."]}}